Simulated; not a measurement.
{"material": "amorphous Ga₅₂Zn₃₄Sn₁₄ oxide", "family": "amorphous oxide semiconductors", "design": {"base": "Ga", "second": "Zn", "second_percent": 34, "third": "Sn", "third_percent": 14, "fourth": null, "fourth_percent": 0}, "nominal_atomic_percent": {"Ga": 21.67, "O": 58.33, "Sn": 5.83, "Zn": 14.17}, "method": "One cell of this glass, which learned potentials quenched from the melt and DFT then relaxed. One cell's values scatter about the glass's. Springs kept the hot anions from pairing. So fast a quench leaves more disorder than a real glass has, and the composition may really crystallise or unmix. VASP then calculated the cells in r²SCAN+rVV10 at one k-point, without spin. A cell counts as relaxed if no force is over 0.15 eV/Å. A learned potential proposes how the ions follow a strain or a field, and directions in which it slides are pinned. That can leave one cell's modulus a fifth too high. The moduli are Voigt's averages, an upper bound. Neighbours are counted within 1.32 times the cation's usual distance to its three nearest anions, and their means are over the cations. The mean bond length averages each kind of bond's median. The formation energy is from the elements' crystals and molecules, whose runs had their own cutoff and k-meshes, with no correction. The electrons' responses are plain r²SCAN's. ε∞ is from our DFT code, by perturbation theory on a 3×3×3 mesh, with the cells as VASP had relaxed them. The ions' part of κ is VASP's, with Born charges from a finite field at one k-point. The spectrum is VASP's, of independent electrons on a 3×3×3 mesh, with the empty bands raised by HSE06's shift. Tauc's line is fitted where α is 30,000 to 200,000 per cm, and no gap is given where it ends well below the cells' lowest transitions. The index is at 633 nm, from our DFT code's ε∞, with that spectrum's dispersion.", "check_against_measurements": {"summary": "Against measurements on dense films and bulk glasses of oxides and oxynitrides, this method's mean error, and its root-mean-square error in a change, were: density 1% low and 5% (45 cases); Young's modulus 18% low and 21% (29 cases); index 1% high and 3% (34 cases); dielectric constant κ 3% low and 37% (76 cases); Tauc gap 13% low and 23% (31 cases, and 1 with no value). Over amorphous materials of all sorts, they were 1% high and 2% for 50 bond lengths, and 1% high and 13% for 53 coordination numbers. No formation energy or thermal conductivity was compared. Those cases had ε∞ from VASP's finite field at one k-point, so the index and κ with our DFT code's ε∞ haven't been compared with measurements.", "properties": {"density": {"bar": "met", "least_change_taken_as_resolved": "12%"}, "Young's modulus": {"bar": "missed, with an error in a change of 21% (23% among films), against a bar of 11% and 64% for predicting no change", "least_change_taken_as_resolved": "26%"}, "refractive index": {"bar": "missed, with an error in a change of 4.1% among films, against a bar of 3.5% and 19% for predicting no change", "least_change_taken_as_resolved": "7%"}, "dielectric constant κ": {"bar": "missed, with an error in a change of 37% (45% among films), against a bar of 15% and 90% for predicting no change", "least_change_taken_as_resolved": "57%"}, "mean bond length": {"bar": "missed, with an error in a change of 2.7% among films, against a bar of 2% and 22% for predicting no change", "least_change_taken_as_resolved": "4%"}, "mean coordination number": {"bar": "missed, with an error in a change of 13% (15% among films), against a bar of 10% and 69% for predicting no change", "least_change_taken_as_resolved": "17%"}}}, "atoms_in_the_cell": {"Ga": 22, "O": 60, "Sn": 6, "Zn": 15}, "density_g_per_cm3": 5.684, "youngs_modulus_gpa": 117.203, "mean_coordination": 4.744, "mean_bond_length_angstrom": 1.952, "formation_energy_ev_per_atom": -1.836, "static_dielectric_constant": 12.67, "refractive_index": 2.011, "bulk_modulus_gpa": 112.782, "shear_modulus_gpa": 44.167, "electronic_dielectric_constant": 3.897, "hse06_gap_between_levels_at_gamma_ev": 2.91, "failures": [], "structure_from_the_learned_potential": {"cubic_cell_side_angstrom": 10.731, "positions_angstrom": {"Ga": [[0.549, 9.384, 1.998], [10.567, 1.933, 9.577], [8.386, 4.577, 8.266], [6.985, 5.949, 3.989], [7.656, 1.5, 1.657], [6.874, 9.038, 3.0], [5.083, 0.987, 10.096], [5.663, 3.422, 7.579], [2.456, 1.218, 0.52], [3.818, 9.014, 7.96], [5.242, 6.755, 0.796], [3.857, 4.101, 3.91], [6.624, 8.938, 9.009], [2.846, 6.435, 5.965], [10.191, 5.894, 5.905], [7.768, 1.443, 9.388], [4.241, 9.206, 4.778], [1.49, 9.92, 9.337], [5.372, 6.315, 8.134], [2.396, 0.538, 6.276], [4.762, 1.036, 2.857], [7.649, 2.869, 5.313]], "O": [[10.621, 10.059, 5.693], [2.63, 10.247, 4.69], [8.122, 6.172, 2.468], [4.793, 9.721, 6.468], [5.31, 10.084, 3.535], [7.615, 4.156, 4.062], [1.731, 10.039, 0.778], [9.233, 8.199, 7.216], [3.541, 7.403, 1.284], [10.475, 9.391, 9.087], [8.381, 3.19, 1.692], [2.564, 4.932, 2.822], [8.66, 8.637, 3.867], [7.8, 10.518, 8.483], [5.088, 10.037, 9.16], [1.072, 3.662, 7.549], [2.172, 9.897, 7.521], [9.829, 5.646, 7.732], [8.66, 3.428, 6.767], [3.356, 7.593, 4.586], [0.268, 3.555, 10.383], [1.033, 6.924, 5.926], [3.613, 2.229, 3.687], [5.326, 5.148, 3.439], [7.946, 10.217, 5.846], [10.206, 1.343, 7.777], [9.314, 0.974, 10.588], [0.909, 7.937, 3.158], [8.456, 6.375, 5.322], [10.534, 4.368, 4.907], [7.97, 10.669, 2.585], [6.274, 7.743, 4.432], [5.435, 7.277, 9.729], [6.166, 2.117, 2.602], [6.674, 5.0, 7.702], [6.53, 7.818, 7.492], [8.57, 3.12, 9.399], [3.631, 1.642, 7.049], [3.337, 4.697, 5.61], [6.028, 1.906, 8.601], [1.621, 2.255, 1.783], [9.894, 8.476, 1.182], [5.605, 4.966, 0.636], [10.508, 5.125, 1.884], [4.295, 4.468, 8.281], [2.526, 5.01, 10.574], [6.363, 8.1, 1.483], [3.794, 7.139, 7.423], [9.132, 1.819, 4.79], [8.116, 8.373, 9.976], [6.016, 2.477, 6.0], [1.314, 1.809, 5.434], [6.749, 0.914, 0.146], [0.686, 6.677, 9.62], [2.885, 8.694, 9.631], [1.475, 1.026, 9.658], [8.605, 5.806, 9.985], [0.168, 0.112, 3.04], [3.801, 2.26, 10.373], [4.109, 0.32, 1.181]], "Sn": [[9.487, 10.219, 7.374], [9.674, 7.328, 9.003], [7.69, 8.167, 5.845], [9.268, 10.598, 4.21], [10.511, 2.782, 6.223], [1.428, 4.194, 1.327]], "Zn": [[3.619, 9.251, 0.758], [0.885, 4.871, 8.984], [7.948, 7.044, 0.734], [9.791, 7.176, 2.765], [9.209, 9.843, 0.032], [6.435, 4.002, 2.16], [9.379, 4.231, 3.228], [9.202, 4.258, 0.329], [2.43, 6.946, 10.339], [4.249, 4.123, 10.256], [1.699, 1.348, 3.585], [5.417, 0.774, 6.866], [1.182, 8.736, 5.018], [2.899, 3.41, 7.046], [2.588, 6.866, 2.936]]}}, "structure_relaxed_by_dft": {"cubic_cell_side_angstrom": 10.694, "positions_angstrom": {"Ga": [[0.556, 9.335, 1.993], [10.507, 1.965, 9.544], [8.344, 4.562, 8.228], [6.954, 5.936, 3.983], [7.698, 1.492, 1.618], [6.874, 9.013, 2.972], [5.053, 0.994, 10.055], [5.606, 3.405, 7.515], [2.427, 1.215, 0.527], [3.796, 8.978, 7.929], [5.212, 6.716, 0.821], [3.844, 4.074, 3.913], [6.579, 8.895, 8.993], [2.814, 6.395, 5.963], [10.131, 5.887, 5.872], [7.735, 1.438, 9.342], [4.28, 9.136, 4.746], [1.477, 9.895, 9.306], [5.332, 6.278, 8.111], [2.409, 0.53, 6.24], [4.784, 1.034, 2.841], [7.606, 2.835, 5.263]], "O": [[10.594, 10.034, 5.672], [2.651, 10.207, 4.65], [8.055, 6.168, 2.443], [4.79, 9.675, 6.443], [5.328, 10.06, 3.517], [7.59, 4.144, 4.031], [1.729, 10.016, 0.773], [9.193, 8.17, 7.175], [3.519, 7.383, 1.3], [10.426, 9.36, 9.058], [8.428, 3.178, 1.693], [2.549, 4.9, 2.825], [8.634, 8.594, 3.872], [7.763, 10.477, 8.443], [5.058, 10.011, 9.123], [1.041, 3.634, 7.55], [2.145, 9.851, 7.479], [9.792, 5.631, 7.701], [8.614, 3.41, 6.722], [3.338, 7.552, 4.588], [0.268, 3.579, 10.373], [1.01, 6.909, 5.925], [3.622, 2.213, 3.672], [5.288, 5.157, 3.441], [7.903, 10.212, 5.819], [10.151, 1.341, 7.743], [9.273, 0.979, 10.591], [0.91, 7.901, 3.161], [8.378, 6.346, 5.322], [10.508, 4.355, 4.884], [7.983, 10.608, 2.537], [6.213, 7.746, 4.421], [5.414, 7.244, 9.709], [6.209, 2.103, 2.608], [6.635, 4.977, 7.647], [6.499, 7.779, 7.469], [8.581, 3.099, 9.357], [3.638, 1.62, 7.059], [3.318, 4.659, 5.614], [6.012, 1.915, 8.559], [1.59, 2.258, 1.791], [9.87, 8.415, 1.165], [5.612, 4.929, 0.649], [10.477, 5.159, 1.902], [4.256, 4.463, 8.256], [2.53, 5.008, 10.542], [6.313, 8.103, 1.459], [3.756, 7.11, 7.414], [9.116, 1.819, 4.731], [8.085, 8.351, 9.944], [5.966, 2.449, 5.939], [1.324, 1.816, 5.418], [6.717, 0.922, 0.143], [0.681, 6.674, 9.589], [2.882, 8.678, 9.61], [1.45, 1.043, 9.616], [8.543, 5.791, 9.932], [0.178, 0.114, 3.022], [3.767, 2.265, 10.336], [4.104, 0.326, 1.179]], "Sn": [[9.457, 10.184, 7.345], [9.633, 7.31, 8.967], [7.637, 8.156, 5.828], [9.248, 10.555, 4.185], [10.469, 2.768, 6.199], [1.422, 4.194, 1.328]], "Zn": [[3.632, 9.223, 0.759], [0.902, 4.872, 8.959], [7.893, 7.033, 0.724], [9.795, 7.074, 2.712], [9.174, 9.811, 0.052], [6.431, 3.988, 2.183], [9.378, 4.145, 3.229], [9.17, 4.294, 0.337], [2.422, 6.938, 10.307], [4.252, 4.11, 10.225], [1.713, 1.337, 3.572], [5.44, 0.745, 6.847], [1.208, 8.713, 5.013], [2.864, 3.369, 7.047], [2.58, 6.829, 2.942]]}}, "run_times": ["r²SCAN response to a field in our DFT code, 4 runs (101 to 103 atoms): 30 to 33 s each on one H100."]}